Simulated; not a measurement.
{"formula": "Y2MnGaC", "space_group": "P4/mmm", "property": "optical response and colour of a metal", "method": {"name": "r²SCAN", "program": "dft", "known_error": "In our tests on 21 metals, its reflectance near 633 nm missed the measured one by 4 percentage points in the median, but by 19 to 28 in copper, TiN and AuAl₂, and in an earlier test by 38 in VN."}, "notes": ["The spectrum is that of independent particles, without local fields or spin–orbit coupling. The free electrons' damping isn't calculated, but taken as 0.1 eV. The transitions between bands are smeared by 0.1 eV, and their lifetimes, which would smooth peaks and dips, are left out.", "A reflectance is a flat surface's at normal incidence, and the colour is that of its mirror reflection in daylight. They and ε are means over polarisations. The film is free-standing and has that mean ε, and the sunlight is AM1.5G. The sphere is far smaller than the wavelength, and a value for a range is a mean over photon energy.", "These are the figures of the magnetic order that is given, and can change much with that order. The plasma energy and colour can be far off if the moments are false.", "The lowest plasmon is taken as the first energy at which ε₁ rises through zero with an ε₂ under 2, or under 5 if that zero is sharp. The strongest peak of energy loss can lie far higher. Over 8 eV ε₁ often grazes zero, so the plasmon can be many eV wide, and another zero could have counted. Its energy hasn't been tested against measurement.", "The remaining notes are on the crystal's structure and ground state.", "r²SCAN can give a metal moments that are too large, or that the real one lacks, and can choose the wrong order."], "structure": {"cell": {"a": 4.925, "c": 3.946}, "sites": [["Y", "2e", 0, 0.5, 0.5], ["Mn", "1a", 0, 0, 0], ["Ga", "1c", 0.5, 0.5, 0], ["C", "1b", 0, 0, 0.5]], "relaxed_in": "r²SCAN", "starting_structure": "a calculated one from the Alexandria database"}, "values": {"unscreened_plasma_energy_of_free_electrons_eV": 3.35, "least_unscreened_plasma_energy_over_polarisations_eV": 2.89, "polarisation_of_plasmon_and_onset": "across c", "lowest_plasmon_eV": 14.24, "interband_onset_eV": null, "reflectance_percent": {"450 nm": 49, "550 nm": 51, "633 nm": 48, "650 nm": 48}, "permittivity_at_633_nm": {"ε1": 5.0, "ε2": 17}, "interband_ε2": {"0.5 eV": 9.9, "0.75 eV": 15, "1 eV": 28, "1.25 eV": 24, "1.5 eV": 18, "2 eV": 18, "3 eV": 12, "5 eV": 5.1}, "colour_CIELAB": {"L*": 76, "a*": -2, "b*": 1, "C*": 3}, "sunlight_absorbed_by_an_opaque_piece_percent": 49, "daylight_through_a_10_nm_film_percent": 25, "width_of_hyperbolic_range_eV": 0.0, "absorption_of_a_small_sphere_in_water_um2_per_um3": {"400 to 700 nm": 16, "700 to 1350 nm": 5.7}, "mean_interband_ε2_from_800_to_2500_nm": 20}, "ground_state": {"method": "r²SCAN", "program": "dft", "energy_above_hull_meV_per_atom": 0, "magnetic_order": "antiferromagnetic"}, "notes_on_the_results": {"notes": ["The free electrons' plasma energy is 3.35 eV (3.6 across c and 2.9 along c). The plasmon is given for light polarised across c, where the crystal conducts best. That polarisation's ε₁ first rises through zero at 0.69 eV, but with an ε₂ of 17 that is too damped to count as a plasmon. The lowest zero that is sharp, or has little loss, is the plasmon at 14.24 eV.", "Up to 8 eV, the mean ε₂ of the transitions between bands has local peaks of 28 at 1.0 eV and 6.3 at 6.5 eV. For light polarised across c, the ε₂ of the transitions between bands is already over 1 at 0.3 eV, the lowest energy that is looked at, so no onset is given. A clear window, in which it stays under 1 just above the plasmon, is looked for only where the plasmon lies under 5 eV.", "At 633 nm, depending on the polarisation, it reflects 46% across c and 51% along c, a contrast of 5 points.", "The absorption of a small sphere of it in water has no strong, clear peak between 0.5 and 5 eV, but rises to 82 μm² per μm³ by 5 eV. The sphere's plasmon needs ε₁ near −3.5 and a small ε₂.", "From 4.89 eV to 6.42 eV, ε₁ is negative for one polarisation and positive for another, and that is the widest of several such stretches. But to count as hyperbolic it has to be larger in size than ε₂ in both, and no such range is 0.05 eV wide. Within that stretch it comes nearest at 5.24 eV, where ε is −0.78 + 4.8i across c and 0.88 + 5.7i along c."]}, "run_times": {"this_property": ["r²SCAN single point with independent-particle optics (10 atoms, 490 k-points, 245-point k-mesh for the optics, 142 bands, k·p interpolation between the k-points, spin-polarised): 42 s on 16 vCPUs (AMD EPYC)."]}}